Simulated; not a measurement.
{"formula": "Eu2Pt3Si5", "space_group": "Ibam", "property": "electric field gradients and quadrupole couplings", "method": {"name": "r²SCAN", "program": "dft", "known_error": "These runs use the DFT code's usual PAW data, as the ground state did."}, "notes": ["The gradients are for atoms at rest. Vzz is the tensor's principal value of largest size. A coupling is the size of eQVzz/h, for the isotope's tabulated quadrupole moment Q (Stone, IAEA, INDC(NDS)-0833, 2021). A site's number counts its element's sites in the structure's order.", "Spin–orbit coupling is left out, which can move the gradients at and beside Eu and Pt. In our tests it moved some heavy elements' by next to nothing, and Bi's in Bi₂Se₃ by over half.", "We haven't compared a gradient at Eu with measurement, so the known error doesn't cover it.", "The gradients are those of the magnetic state, whose order, uneven filling of the orbitals or slight distortion can give a site a gradient or an asymmetry that the structure's symmetry forbids. Where it makes a site's atoms differ, the largest is given. An NQR line leaves out the hyperfine field of that order, which would split it.", "The remaining notes are on the crystal's structure and ground state.", "r²SCAN puts Eu's filled 4f levels too high, which narrows the gap of a compound of divalent Eu or closes it, and its volume can be 5% too small. It also binds trivalent Eu too weakly, by about 0.6 eV for each Eu atom beyond its usual error, in our test against measurement.", "r²SCAN can choose the wrong magnetic order in a metal."], "caution": "Some of these results are doubtful; see the notes after them.", "structure": {"cell": {"a": 10.029, "b": 11.63, "c": 6.029}, "sites": [["Eu", "8j", 0.2326, 0.3706, 0], ["Pt", "4a", 0, 0, 0.25], ["Pt", "8j", 0.1122, 0.6359, 0], ["Si", "4b", 0.5, 0, 0.25], ["Si", "8g", 0, 0.2298, 0.25], ["Si", "8j", 0.149, 0.1114, 0]], "relaxed_in": "r²SCAN", "starting_structure": "a measured one from the Crystallography Open Database"}, "values": {"sites": {"Eu": {"Vzz_1e21_V_per_m2": 5.93, "asymmetry": 0.91, "isotope": "151Eu", "quadrupole_coupling_size_MHz": 130, "highest_NQR_line_MHz": 34.7}, "Pt1": {"Vzz_1e21_V_per_m2": -11.3, "asymmetry": 0.32, "Vzz_axis": "along a"}, "Pt2": {"Vzz_1e21_V_per_m2": -5.15, "asymmetry": 0.52, "Vzz_axis": "at 24° to its shortest bond (to Si)"}, "Si1": {"Vzz_1e21_V_per_m2": -1.91, "asymmetry": 0.95}, "Si2": {"Vzz_1e21_V_per_m2": -3.35, "asymmetry": 0.3}, "Si3": {"Vzz_1e21_V_per_m2": 2.37, "asymmetry": 0.96}}}, "ground_state": {"method": "r²SCAN", "program": "dft", "energy_above_hull_meV_per_atom": 0, "magnetic_order": "antiferromagnetic"}, "notes_on_the_results": {"notes": ["By Löwdin's projections in the DFT code, Pt1's d orbitals hold 8.96 electrons, and dxy + dx²−y² − (dxz + dyz)/2 − dz² is +0.03, with z along the axis of Vzz; Pt2's d orbitals hold 8.90 electrons, and dxy + dx²−y² − (dxz + dyz)/2 − dz² is −0.01, with z along the axis of Vzz. These counts move charge from anions to cations, so they compare only between sites with like neighbours, and to about 0.03 electron. A positive imbalance makes Vzz more positive, but uneven p orbitals, which aren't counted, often outweigh it.", "The gradient at Pt1 and Pt2 is what is left of large parts that cancel.", "At Eu, Si1, Si2 and Si3, a coarser mesh of k-points may change the gradient by up to a quarter, or by 0.04 × 10²¹ V/m² where it is small.", "We haven't compared a gradient at Pt1 and Pt2 with measurement, so the known error doesn't cover it.", "Where the asymmetry is near 1, Vzz's sign and axis say little.", "The remaining notes are on the crystal's structure and ground state.", "Spin–orbit coupling takes the ground state's density of states at the Fermi level from 0.42 to 0.56 per eV per atom."]}, "run_times": {"this_property": ["r²SCAN single point with electric field gradients (20 atoms, 576 k-points, spin-polarised): 6.8 min on 16 vCPUs (Intel Xeon).", "r²SCAN single point with electric field gradients on a coarser k-mesh as a check (20 atoms, 288 k-points, spin-polarised): 3.5 min on 16 vCPUs (Intel Xeon).", "r²SCAN single point (20 atoms, 288 k-points, spin-polarised): 2.0 min on 16 vCPUs (AMD EPYC).", "Together these used 3.3 vCPU-hours."]}}